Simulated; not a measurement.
{"formula": "K2Cu2PdCl6", "space_group": "C2/m", "property": "effective masses", "method": {"name": "r²SCAN+rVV10 without spin–orbit coupling or phonons, as the bare bands' conductivity masses, averaged over each edge's carriers at 300 K", "program": "The DFT code and BoltzTraP2 26.3.1"}, "notes": ["A carrier's mass is the harmonic mean over directions.", "The distance to the next band is the least at one k-point, among the states within 0.1 eV of the edge.", "Values are capped at 50 mₑ. A heavier mass is only rough, and the interpolation's noise can make it far too light.", "Coordinates of k are in the reciprocal axes of the conventional cell.", "The remaining notes are on the crystal's structure and ground state.", "r²SCAN binds monovalent Cu in halides too weakly against divalent Cu and the metal, by 0.3 to 0.5 eV for each Cu atom in our tests against measurement. So it makes the real CuCl, CuBr and CuI unstable, and halides with less Cu too stable.", "r²SCAN+rVV10 puts Cu's and Ag's filled d levels too high, so such a compound's gap is typically 1 to 2 eV too narrow, and can close."], "caution": "Some of these results are doubtful; see the notes after them.", "values": {"electron_mass_mₑ": 2.4, "electron_masses_by_direction_mₑ": {"along b": 1.1, "along c": 2.7, "normal to the bc plane": "over 50"}, "electron_density_of_states_mass_mₑ": 4.8, "effective_density_of_conduction_states_at_300_K_per_cm3": 2.7e+20, "conduction_bottom_at": "zone-boundary point k = (0.5, 0.5, −0.5)", "distance_to_the_next_conduction_band_eV": 3.27, "hole_mass_mₑ": 7.3, "hole_masses_by_direction_mₑ": {"at 13° from a": 4.2, "along b": 10, "at 13° from the normal to the ab plane": 13}, "hole_density_of_states_mass_mₑ": 7.2, "effective_density_of_valence_states_at_300_K_per_cm3": 4.9e+20, "valence_top_at": "zone-boundary point k = (0, 0, 0.5)", "distance_to_the_next_valence_band_eV": 0.02}, "structure": {"cell": {"a": 13.45, "b": 6.787, "c": 5.772, "beta": 100.42}, "sites": [["K", "4i", 0.2113, 0, 0.7031], ["Cu", "4i", 0.4736, 0, 0.2649], ["Pd", "2a", 0, 0, 0], ["Cl", "4i", 0.3086, 0, 0.2306], ["Cl", "8j", 0.0746, 0.2385, 0.2634]], "relaxed_in": "r²SCAN+rVV10", "starting_structure": "a calculated one from the Alexandria database"}, "ground_state": {"method": "r²SCAN+rVV10", "program": "dft", "energy_above_hull_meV_per_atom": 33, "magnetic_order": "none"}, "notes_on_the_results": {"notes": ["Electrons, whose edge lies at the zone-boundary point k = (0.5, 0.5, −0.5): 1.15 mₑ along b, 2.66 along c and 3200 normal to the bc plane, with a harmonic mean of 2.41. Their density-of-states mass, with all bands and valleys, is 4.83 mₑ. At the edge's own wavevector, the next band lies 3.97 eV higher. Among the states within 0.1 eV of the edge, that vertical distance falls to about 3.27 eV.", "The gap of these bands, 0.68 eV, is well under HSE06's with spin–orbit coupling, 1.80, so their edges may be other states than the real ones, or have other shapes."], "on_the_method": {"known_error": "We have no test on bands as narrow as its holes', whose masses depend strongly on the functional, and whose real carriers often hop as small polarons."}}, "run_times": {"this_property": ["r²SCAN+rVV10 single point with band energies, 5 runs (11 atoms, 96 k-points): from 8 s (bands at 263 k-points) to 25 s (bands at 320 k-points) on 16 vCPUs (Intel Xeon), summing to 83 s.", "r²SCAN+rVV10 single point with band energies (11 atoms, 96 k-points, bands at 1 k-point): 19 s on 4 vCPUs (Intel Xeon).", "BoltzTraP2, band interpolation and Boltzmann transport (11 atoms, 6 bands, 577 irreducible k-points): 12 s on 4 vCPUs (AMD EPYC).", "Together these used 24 vCPU-minutes."]}}